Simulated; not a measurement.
{"material": "amorphous La₁O₁.₀₉N₀.₂₇ on monolayer WS₂", "family": "amorphous insulators on monolayer channels", "design": {"channel": "WS2", "host": "La", "guest": null, "share": 0.1, "nitrogen": 0.2}, "what": "one periodic stack of amorphous La₁O₁.₀₉N₀.₂₇ and monolayer WS₂, with two interfaces", "formula": "La42W12H8N12O49S24", "method": "A stack is periodic, with one perfect trigonal prismatic sheet of 12 formula units between the two faces of a film of the insulator. The film was melted and quenched alone by the learned potential PET-MAD, with every mass set to 25 u, and four hydrogens on each face, which extra anions balance (two H₂O in an oxide). Restraints kept it within 21 Å, the anions apart, and each hydrogen on an anion near its face. That potential, with D3's dispersion, laid the sheet on the film and set the stack's height. Then r²SCAN+rVV10 relaxed its atoms for up to about eight steps at Γ, and r²SCAN at one other k-point lined up the sheet and the film's middle by the potentials at their atoms. The insulator's edges are medians over 6 cells of the glass alone, which PET-MAD quenched and r²SCAN relaxed. They are from PBE0 with 1/ε∞ of exact exchange, in one snapshot of PET-MAD's zero-point and 300 K vibrations. The sheet is cut from the 2H crystal, as r²SCAN+rVV10 relaxes that. Its edges are the free sheet's in HSE06, each moved as spin–orbit coupling moves r²SCAN's. The code is our DFT code, but for the crystal, the spin–orbit shifts and the glass's ε∞, which are VASP's.", "check_against_measurements": {"summary": "This method failed its check, against 20 barriers for holes by photoemission on MoS₂ and WS₂ of one or more layers. A change of insulator was 1.31 eV off (root mean square), where 0.5 was allowed and predicting no change gives 1.28. The values were 1.0 eV off, and the worst, one each of TiO₂ and ZnO, 2.5 eV. Three changes of channel on silica were 0.95 eV off, against 0.57. Six conduction edges by internal photoemission were from 0.4 eV too low to 1.4 eV too high. These figures are from before hydrogen was tethered to the anions in the melt. The channel's gap, which the barrier for electrons subtracts, is unchecked, as are the density, the permittivity and the bonds.", "properties": {}}, "caveats": ["The barriers rest on the dipoles of the film's faces, which the potential and the assumed amount of hydrogen set, and the standard errors leave that out. The potential feels no long-range field, and nothing keeps a film unpolarised. So a stack's barriers are for the film's middle, between faces whose own can differ by 2 eV. An insulator that is grown on a sheet may meet it quite differently, and its screening of the sheet's gap isn't included.", "A stack has a gap if r²SCAN gives it over 0.3 eV at its one k-point. The others are averaged in, and the mean is unsound if they are the majority.", "By our own rule, a cell is partly crystallised if its cations' strongest Bragg peak is over half a perfect crystal's. Glassy ones have 0.15 to 0.4 of it, and some lie between.", "The hybrid's gaps of these glasses can miss those of real films by about 2 eV either way. Silica's is 9.9 eV against a measured 8.9 (Afanas'ev and Stesmans, 2000).", "The quick quench leaves defects in some films, such as molecules of water, or silicon with under four anions."], "this_stack": {"electron_barrier_ev": null, "hole_barrier_ev": null, "r2scan_gap_at_one_k_point_ev": 0.011}, "mean_of_all_stacks": {"electron_barrier_ev": null, "hole_barrier_ev": null, "percent_with_a_gap": 0.0}, "partly_crystallised": false, "strongest_bragg_peak_of_the_cations": 0.318, "closest_pair_across_without_hydrogen": {"atoms": "S–O", "angstrom": 2.95}, "hydrogens_on_no_anion": 0, "quench_ps": 15.9, "structure_from_learned_potential": {"lattice_angstrom": [[10.97, 0.0, 0.0], [-5.485, 9.5, 0.0], [0.0, 0.0, 25.287]], "sites_fractional": [["W", 0.1216, 0.6594, 0.0587], ["S", 0.788, 0.327, 0.996], ["S", 0.7849, 0.3239, 0.1191], ["W", 0.2864, 0.9921, 0.0585], ["S", 0.9553, 0.6602, 0.9976], ["S", 0.9529, 0.6587, 0.12], ["W", 0.1195, 0.1595, 0.0596], ["S", 0.7881, 0.8268, 0.9967], ["S", 0.7869, 0.8265, 0.1209], ["W", 0.2866, 0.4927, 0.0586], ["S", 0.9522, 0.1578, 0.9976], ["S", 0.9521, 0.1589, 0.1209], ["W", 0.4523, 0.8244, 0.0577], ["S", 0.1197, 0.492, 0.9964], ["S", 0.12, 0.4927, 0.1204], ["W", 0.4532, 0.3265, 0.0584], ["S", 0.1196, 0.9941, 0.9978], ["S", 0.1207, 0.9932, 0.1213], ["W", 0.6208, 0.6602, 0.0586], ["S", 0.2848, 0.3251, 0.9972], ["S", 0.2872, 0.327, 0.121], ["W", 0.7861, 0.9917, 0.0587], ["S", 0.4533, 0.6578, 0.9962], ["S", 0.4533, 0.6593, 0.1201], ["W", 0.6192, 0.1591, 0.0572], ["S", 0.2863, 0.8253, 0.9963], ["S", 0.2874, 0.8266, 0.1206], ["W", 0.7866, 0.4921, 0.0584], ["S", 0.4512, 0.1583, 0.996], ["S", 0.4538, 0.1601, 0.119], ["W", 0.9539, 0.827, 0.0592], ["S", 0.6217, 0.494, 0.9971], ["S", 0.6196, 0.4932, 0.12], ["W", 0.9531, 0.3258, 0.0584], ["S", 0.6202, 0.9914, 0.9959], ["S", 0.6174, 0.9924, 0.1186], ["La", 0.8493, 0.1907, 0.8526], ["La", 0.4778, 0.8365, 0.2377], ["La", 0.5947, 0.8219, 0.6279], ["La", 0.3876, 0.0884, 0.856], ["La", 0.9663, 0.6698, 0.5023], ["O", 0.7823, 0.9889, 0.4361], ["O", 0.3835, 0.4833, 0.485], ["La", 0.5779, 0.336, 0.4244], ["O", 0.0404, 0.2567, 0.4569], ["La", 0.2767, 0.7078, 0.3589], ["O", 0.9806, 0.8674, 0.4401], ["La", 0.2809, 0.4833, 0.6628], ["O", 0.7294, 0.4301, 0.2289], ["La", 0.8231, 0.8294, 0.7545], ["N", 0.3102, 0.4554, 0.7662], ["N", 0.8963, 0.4138, 0.8244], ["La", 0.5845, 0.1253, 0.5295], ["La", 0.8882, 0.0511, 0.5209], ["La", 0.1782, 0.3679, 0.2696], ["N", 0.6447, 0.7647, 0.5211], ["O", 0.3769, 0.7302, 0.686], ["O", 0.3781, 0.5994, 0.5832], ["O", 0.0485, 0.2138, 0.8833], ["N", 0.3949, 0.3455, 0.6543], ["N", 0.0265, 0.9888, 0.6977], ["O", 0.0887, 0.5751, 0.5564], ["La", 0.0045, 0.5905, 0.2392], ["O", 0.443, 0.9648, 0.46], ["La", 0.3792, 0.7183, 0.7771], ["N", 0.7439, 0.3271, 0.6808], ["O", 0.8292, 0.9744, 0.823], ["La", 0.431, 0.7397, 0.5009], ["La", 0.2328, 0.9803, 0.4501], ["La", 0.9569, 0.3914, 0.4002], ["La", 0.6828, 0.4323, 0.8325], ["O", 0.9599, 0.3472, 0.2294], ["O", 0.474, 0.9107, 0.5736], ["La", 0.0666, 0.6695, 0.8642], ["N", 0.1728, 0.4422, 0.353], ["O", 0.2163, 0.1342, 0.8218], ["La", 0.9255, 0.8031, 0.6242], ["O", 0.2389, 0.6523, 0.2626], ["O", 0.8453, 0.8682, 0.3437], ["N", 0.3076, 0.1882, 0.401], ["N", 0.4584, 0.3429, 0.8799], ["O", 0.9238, 0.7379, 0.2638], ["N", 0.1245, 0.8842, 0.5571], ["La", 0.9633, 0.7289, 0.3601], ["O", 0.201, 0.8949, 0.3554], ["La", 0.7036, 0.7445, 0.4287], ["O", 0.4086, 0.957, 0.782], ["O", 0.8086, 0.1917, 0.563], ["O", 0.8376, 0.6601, 0.883], ["O", 0.0875, 0.1231, 0.2922], ["O", 0.4652, 0.2478, 0.5264], ["O", 0.6352, 0.1864, 0.8823], ["N", 0.1098, 0.2241, 0.5832], ["O", 0.5673, 0.2101, 0.3463], ["O", 0.6109, 0.5356, 0.3699], ["O", 0.1872, 0.8999, 0.8893], ["O", 0.4851, 0.8979, 0.3198], ["O", 0.7707, 0.5743, 0.7584], ["O", 0.7827, 0.5547, 0.5912], ["La", 0.6197, 0.5444, 0.2794], ["O", 0.8405, 0.1761, 0.3462], ["O", 0.7364, 0.0406, 0.2331], ["La", 0.8729, 0.9195, 0.2564], ["La", 0.9356, 0.1353, 0.6615], ["La", 0.5658, 0.5211, 0.5461], ["O", 0.4768, 0.0774, 0.2401], ["La", 0.6187, 0.0258, 0.392], ["La", 0.5578, 0.1038, 0.7105], ["La", 0.2941, 0.2389, 0.7397], ["O", 0.6992, 0.9945, 0.6973], ["O", 0.158, 0.6799, 0.7799], ["La", 0.3267, 0.1219, 0.3135], ["La", 0.2701, 0.384, 0.8595], ["O", 0.7203, 0.5521, 0.4734], ["La", 0.7264, 0.2358, 0.2796], ["O", 0.511, 0.2659, 0.7655], ["O", 0.6963, 0.7066, 0.6718], ["N", 0.0714, 0.6383, 0.425], ["O", 0.0506, 0.7072, 0.6732], ["O", 0.2932, 0.6357, 0.8707], ["La", 0.8843, 0.4077, 0.6059], ["La", 0.2747, 0.1454, 0.5966], ["La", 0.3534, 0.4334, 0.3951], ["La", 0.1669, 0.4062, 0.5275], ["La", 0.1724, 0.8853, 0.7372], ["La", 0.9521, 0.493, 0.7369], ["La", 0.6338, 0.4662, 0.6846], ["O", 0.9022, 0.4917, 0.3202], ["La", 0.0171, 0.9766, 0.8709], ["O", 0.4676, 0.7141, 0.4092], ["O", 0.3866, 0.3744, 0.2907], ["O", 0.0399, 0.3928, 0.6718], ["O", 0.8359, 0.9519, 0.6033], ["La", 0.9946, 0.0938, 0.3826], ["La", 0.2431, 0.7852, 0.6104], ["O", 0.3371, 0.0149, 0.6647], ["O", 0.004, 0.8284, 0.8017], ["O", 0.7143, 0.2441, 0.4491], ["O", 0.6226, 0.7378, 0.2489], ["H", 0.6962, 0.4076, 0.193], ["H", 0.4668, 0.1068, 0.2051], ["H", 0.75, 0.0652, 0.1961], ["H", 0.9422, 0.3059, 0.1945], ["H", 0.7972, 0.6431, 0.9179], ["H", 0.3436, 0.6774, 0.903], ["H", 0.4861, 0.3666, 0.9187], ["H", 0.6413, 0.213, 0.9191]]}, "structure_after_r2scan": {"lattice_angstrom": [[10.97, 0.0, 0.0], [-5.485, 9.5, 0.0], [0.0, 0.0, 25.287]], "sites_fractional": [["W", 0.1196, 0.6785, 0.0576], ["S", 0.7848, 0.3446, 0.9952], ["S", 0.7828, 0.3406, 0.1175], ["W", 0.2813, 0.0038, 0.057], ["S", 0.9517, 0.677, 0.9963], ["S", 0.949, 0.6756, 0.1191], ["W", 0.1147, 0.1781, 0.0567], ["S", 0.7839, 0.8434, 0.9949], ["S", 0.7837, 0.8435, 0.1199], ["W", 0.2813, 0.5081, 0.0568], ["S", 0.9472, 0.1739, 0.9943], ["S", 0.9496, 0.1744, 0.1195], ["W", 0.4464, 0.8406, 0.0574], ["S", 0.1158, 0.5103, 0.9947], ["S", 0.1168, 0.5097, 0.1191], ["W", 0.4491, 0.3454, 0.0563], ["S", 0.1163, 0.0106, 0.9953], ["S", 0.1166, 0.0113, 0.1192], ["W", 0.6184, 0.675, 0.0575], ["S", 0.282, 0.3428, 0.994], ["S", 0.2823, 0.3427, 0.119], ["W", 0.7837, 0.0092, 0.0572], ["S", 0.4507, 0.6759, 0.9955], ["S", 0.4492, 0.6741, 0.119], ["W", 0.6143, 0.1751, 0.0559], ["S", 0.2837, 0.841, 0.9944], ["S", 0.2832, 0.842, 0.121], ["W", 0.7809, 0.5101, 0.0572], ["S", 0.4459, 0.1742, 0.9947], ["S", 0.4481, 0.1766, 0.1174], ["W", 0.9498, 0.8442, 0.0575], ["S", 0.6168, 0.5106, 0.9949], ["S", 0.6147, 0.5083, 0.1196], ["W", 0.9521, 0.3405, 0.0568], ["S", 0.6151, 0.0064, 0.9951], ["S", 0.6144, 0.0094, 0.1178], ["La", 0.8351, 0.1649, 0.846], ["La", 0.4843, 0.8395, 0.2371], ["La", 0.5971, 0.8221, 0.629], ["La", 0.3828, 0.0725, 0.8582], ["La", 0.9716, 0.6748, 0.5018], ["O", 0.7888, 0.9932, 0.4376], ["O", 0.3745, 0.4844, 0.4953], ["La", 0.5786, 0.3357, 0.4251], ["O", 0.0706, 0.2757, 0.4545], ["La", 0.2842, 0.7112, 0.3585], ["O", 0.9889, 0.8821, 0.4431], ["La", 0.2975, 0.4903, 0.6697], ["O", 0.7334, 0.4395, 0.2298], ["La", 0.8078, 0.8149, 0.7528], ["N", 0.3121, 0.436, 0.7651], ["N", 0.8908, 0.4004, 0.8226], ["La", 0.6063, 0.1257, 0.528], ["La", 0.9026, 0.0277, 0.5215], ["La", 0.1786, 0.3685, 0.2726], ["N", 0.6411, 0.765, 0.5229], ["O", 0.384, 0.7402, 0.6931], ["O", 0.3632, 0.6164, 0.5899], ["O", 0.034, 0.1912, 0.8796], ["N", 0.3998, 0.3444, 0.6476], ["N", 0.0142, 0.9708, 0.7023], ["O", 0.0856, 0.5755, 0.5545], ["La", 0.0119, 0.5967, 0.2386], ["O", 0.453, 0.9659, 0.4613], ["La", 0.3841, 0.7182, 0.7829], ["N", 0.7436, 0.3098, 0.6792], ["O", 0.8088, 0.9433, 0.8265], ["La", 0.426, 0.7394, 0.5032], ["La", 0.2452, 0.9868, 0.4495], ["La", 0.9642, 0.3959, 0.4017], ["La", 0.6763, 0.4151, 0.8281], ["O", 0.9656, 0.3529, 0.2267], ["O", 0.4781, 0.9282, 0.5816], ["La", 0.0532, 0.6447, 0.8634], ["N", 0.1807, 0.4501, 0.3534], ["O", 0.2135, 0.1133, 0.8191], ["La", 0.927, 0.7936, 0.6271], ["O", 0.2477, 0.6587, 0.2605], ["O", 0.8397, 0.8577, 0.3449], ["N", 0.309, 0.1881, 0.4002], ["N", 0.4502, 0.3253, 0.8832], ["O", 0.9565, 0.761, 0.2633], ["N", 0.124, 0.8796, 0.5605], ["La", 0.976, 0.7376, 0.3598], ["O", 0.2133, 0.9007, 0.3566], ["La", 0.6978, 0.7404, 0.4282], ["O", 0.4162, 0.9466, 0.788], ["O", 0.8399, 0.1978, 0.5586], ["O", 0.8205, 0.6268, 0.8851], ["O", 0.0875, 0.1205, 0.2943], ["O", 0.4784, 0.2415, 0.5225], ["O", 0.6325, 0.1688, 0.884], ["N", 0.1125, 0.188, 0.5807], ["O", 0.5751, 0.2186, 0.3441], ["O", 0.5917, 0.5272, 0.373], ["O", 0.1796, 0.8822, 0.8924], ["O", 0.4969, 0.8992, 0.3189], ["O", 0.7717, 0.5585, 0.7552], ["O", 0.7809, 0.5471, 0.5935], ["La", 0.6135, 0.5405, 0.2834], ["O", 0.8475, 0.1819, 0.3455], ["O", 0.7454, 0.0451, 0.2307], ["La", 0.8747, 0.9194, 0.2589], ["La", 0.9421, 0.1285, 0.6607], ["La", 0.5718, 0.5225, 0.5484], ["O", 0.4826, 0.0795, 0.2377], ["La", 0.6279, 0.0317, 0.3922], ["La", 0.556, 0.0843, 0.7106], ["La", 0.2899, 0.2135, 0.7348], ["O", 0.7124, 0.9858, 0.7031], ["O", 0.1567, 0.6667, 0.782], ["La", 0.3318, 0.1259, 0.3122], ["La", 0.2607, 0.3627, 0.8553], ["O", 0.7215, 0.5552, 0.4744], ["La", 0.7331, 0.2401, 0.2792], ["O", 0.5074, 0.2493, 0.7631], ["O", 0.6769, 0.685, 0.67], ["N", 0.0763, 0.645, 0.4255], ["O", 0.0513, 0.6957, 0.6748], ["O", 0.2779, 0.6054, 0.8727], ["La", 0.8848, 0.4034, 0.6038], ["La", 0.2904, 0.1303, 0.5936], ["La", 0.3344, 0.423, 0.407], ["La", 0.1553, 0.39, 0.537], ["La", 0.1639, 0.8701, 0.7412], ["La", 0.9542, 0.4798, 0.7342], ["La", 0.631, 0.4484, 0.6833], ["O", 0.9144, 0.5028, 0.3193], ["La", 0.0089, 0.956, 0.87], ["O", 0.4627, 0.7085, 0.4132], ["O", 0.3879, 0.3656, 0.2801], ["O", 0.0554, 0.3951, 0.6625], ["O", 0.8357, 0.9421, 0.605], ["La", 0.9997, 0.0928, 0.3846], ["La", 0.2444, 0.7674, 0.6134], ["O", 0.332, 0.02, 0.6732], ["O", 0.9899, 0.8055, 0.8044], ["O", 0.7246, 0.2503, 0.4468], ["O", 0.6256, 0.7359, 0.2468], ["H", 0.6926, 0.4142, 0.195], ["H", 0.4708, 0.1151, 0.2043], ["H", 0.7613, 0.0717, 0.1939], ["H", 0.9458, 0.2965, 0.1953], ["H", 0.7711, 0.6107, 0.9181], ["H", 0.3279, 0.647, 0.9052], ["H", 0.5051, 0.3779, 0.9163], ["H", 0.6516, 0.2179, 0.9173]]}, "definitions": "The barrier for holes is the channel's valence edge less the insulator's, and that for electrons is the insulator's conduction edge less the channel's. By our own rule, the glass's valence edge passes over one filled level for every 20 anions, which in oxides usually puts it 0.2 to 0.7 eV under the highest, and with nitrogen can put it further. Its conduction edge passes over up to as many empty levels that are spread over fewer than ten atoms.", "notes_on_the_results": {"why_null": "Most of this design's stacks have no gap, so charge can cross their interfaces and pin the line-up. The mean barriers are left null, as are those of each stack with no gap."}, "run_times": ["r²SCAN and HSE06 on the channel in our DFT code, 2 runs (3 to 12 atoms): 22 to 28 s each on 16 vCPUs (AMD EPYC, Intel Xeon).", "melt, quench and vibrations of the glass with PET-MAD, 6 runs (92 atoms): 1,346 to 2,414 s each on 4 vCPUs (AMD EPYC).", "r²SCAN relaxation of the glass in our DFT code, 6 runs (92 atoms): 142 to 926 s each on 16 vCPUs (AMD EPYC, Intel Xeon).", "levels of the glass in our DFT code, once with HSE06 and twice with dielectric-dependent PBE0, 6 runs (92 atoms): 283 to 610 s each on 16 vCPUs (AMD EPYC, Intel Xeon).", "melt and quench of the film with PET-MAD, 16 runs (111 atoms): 1,214 to 1,826 s each on 4 vCPUs (AMD EPYC).", "relaxation of the sheet on the film with PET-MAD and D3, 16 runs (147 atoms): 269 to 504 s each on 4 vCPUs (AMD EPYC).", "r²SCAN+rVV10 relaxation of the stack in our DFT code, 16 runs (147 atoms): 82 to 388 s each on 16 vCPUs (AMD EPYC, Intel Xeon)."]}